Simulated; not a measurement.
{"formula": "Ti7Al6", "space_group": "R-3m", "property": "magnetic ordering temperature, exchange couplings and magnons", "method": {"name": "r²SCAN linear response, with a classical Monte Carlo", "program": "The DFT code and UppASD 6.0.2"}, "notes": ["The spins are turned slightly, with all the electrons free to relax, and the energy is mapped on E = −Σ J e·e over pairs of unit vectors, so a positive J favours parallel spins.", "The model leaves out anisotropy, which can hold a collinear order against a small gain.", "The Curie–Weiss temperature is much rougher than an ordering temperature, and can have the wrong sign where couplings compete.", "A coupling's neighbours are the number of such pairs that an atom of its first site has, on average.", "An element's sites are numbered as they come in the structure.", "The remaining notes are on the crystal's structure and ground state.", "r²SCAN can give a metal moments that are too large, or that the real one lacks, and can choose the wrong order."], "caution": "Some of these results are doubtful; see the notes after them.", "values": {"curie_temperature_K": null, "mean_field_temperature_K": null, "curie_weiss_temperature_K": -28, "model_keeps_the_order": false, "magnon_bandwidth_meV": null, "mean_spins_with_what_they_induce_μB": {"Ti1": 0.66, "Ti3": 0.72, "Ti4": 0.43}, "chief_couplings": [{"pair": "Ti4–Ti4", "distance_Å": 2.33, "neighbours": 1, "spins": "parallel", "J_meV": 17.4}, {"pair": "Ti3–Ti4", "distance_Å": 2.98, "neighbours": 1, "spins": "opposed", "J_meV": -9.1}, {"pair": "Ti3–Ti4", "distance_Å": 5.31, "neighbours": 1, "spins": "opposed", "J_meV": -14.1}, {"pair": "Ti1–Ti3", "distance_Å": 3.03, "neighbours": 6, "spins": "opposed", "J_meV": -6.8}, {"pair": "Ti3–Ti3", "distance_Å": 3.12, "neighbours": 3, "spins": "parallel", "J_meV": -7.1}, {"pair": "Ti3–Ti3", "distance_Å": 5.19, "neighbours": 6, "spins": "parallel", "J_meV": 3.7}, {"pair": "Ti3–Ti3", "distance_Å": 8.29, "neighbours": 1, "spins": "parallel", "J_meV": 13.0}]}, "structure": {"cell": {"a": 5.187, "c": 27.519}, "sites": [["Ti", "3a", 0, 0, 0], ["Ti", "6c", 0, 0, 0.1683], ["Ti", "6c", 0, 0, 0.3493], ["Ti", "6c", 0, 0, 0.4576], ["Al", "18h", 0.1652, 0.8348, 0.7457]], "relaxed_in": "r²SCAN", "starting_structure": "a calculated one from the Open Quantum Materials Database"}, "ground_state": {"method": "r²SCAN", "program": "dft", "energy_above_hull_meV_per_atom": 71, "magnetic_order": "ferrimagnetic"}, "notes_on_the_results": {"notes": ["In this calculation it is a metal. The moment on Ti2 (0.25 μB) counts as induced, and not as a spin. Induced moments are by Hirshfeld's partitioning. The spins of Ti4 are given the atoms' own moments, by Hirshfeld's partitioning, since the DFT code's figure for the moment that turns with each is much smaller, or of the other sign. The magnons depend on that choice, and are rough.", "All of one atom's couplings add up to: Ti1 +39.2, Ti3 +58.5, Ti4 +60.1 meV. In such a sum each counts as positive where it favours this order. The model fades them out between 12 and 24 Å, and each sum is of the faded ones, though the chief couplings are given whole. Couplings that aren't listed change these sums markedly. In the model, parallel spins lie 29 meV per spin above this order, with the structure held.", "Cooled in UppASD, the model ends in a spiral or canted state, 2.5 meV per spin below this order. That gain is 8.3% of the cooled state's energy. In that state the Ti1–Ti3 pairs at 3.03 Å that are opposed in this order have a mean cosine of −0.66, and the Ti3–Ti3 pairs at 3.12 Å that are parallel in this order have a mean cosine of −0.14.", "In a classical Monte Carlo (UppASD) the cooled state orders at 142 K, against 239 K in mean field. Since that state isn't the collinear order that was calculated, neither of its temperatures is given as a value. Couplings from small turns may not hold so far from the calculated order, so they suggest only that turning some spins would lower it. Moments this small change their size as they turn, which the model leaves out, so the temperatures may be wrong by a factor of two or more. In a ferrimagnet the Curie–Weiss temperature describes only the susceptibility far above the transition, and says little about the transition itself.", "The response is on a k-mesh of 500 points, with a smearing of 0.1 eV.", "A metal's distant couplings converge slowly. In our test on 142 metals of up to 16 atoms, by the force theorem, a k-mesh 1.5 times as fine, with the couplings faded out by 36 Å, changed the mean-field temperature by a median 1%. It changed those stiffnesses and magnon speeds that we would give as values by a median 3%, and one in ten by over 14%, and it reversed the order's stability against small turns in 9 of the metals."]}, "run_times": {"this_property": ["r²SCAN single point (13 atoms, 81 k-points, spin-polarised, light settings): 17 s on 4 vCPUs (Intel Xeon).", "r²SCAN single point with exchange couplings (13 atoms, 500 k-points, spin-polarised): 14 min on 8 vCPUs (Intel Xeon).", "UppASD, classical Heisenberg Monte Carlo temperature scan with the model's ground state (5 spins and 3,416 couplings per cell, supercells of some thousands of spins): 3.5 min on 4 vCPUs (AMD EPYC).", "Together these used 2.1 vCPU-hours."]}}